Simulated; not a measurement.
{"formula": "La2CBr2", "space_group": "R-3m", "property": "refractive index and optical absorption", "method": {"name": "r²SCAN+rVV10 by independent particles, moved to HSE06's gap, without excitons, local fields, phonons or spin–orbit coupling", "program": "dft", "known_error": "In our tests on 54 crystals with direct gaps over 1.2 eV, it missed the refractive index measured below the gap by 3% on average, while Abbe numbers were about a quarter too high, and absorption near the edge was often only half the measured."}, "notes": ["Local fields would lower the index and the absorption most for light polarised perpendicular to its layers. In our tests on four layered semiconductors, that index less the one within the layers was 0.2 to 0.6 too high, so a large birefringence may be half the real one, and a small one many times too small or of the wrong sign. r²SCAN+rVV10 misplaces the f levels of La, so the transitions from or to them are unreliable.", "The onsets share the error of HSE06's gap. In our tests on 150 semiconductors to which it gave 1 to 4 eV, HSE06 missed the measured gap by 0.3 eV on average, and was up to about 1 eV too narrow in ionic ones.", "Coordinates of k are in the reciprocal axes of the conventional cell."], "caution": "The crystal's structure or ground state is in some doubt; see the notes after the results.", "values": {"refractive_index_at_long_wavelengths": 2.65, "electronic_permittivity": 7.02, "refractive_index_at_589_nm": 2.46, "refractive_index_at_589_nm_by_polarisation": {"across c": 2.33, "along c": 2.72}, "birefringence_at_long_wavelengths": 0.282, "birefringence_at_589_nm": 0.387, "abbe_number": null, "onset_of_direct_absorption_at_1_per_μm_eV": 1.11, "onset_above_band_gap_eV": 0.03, "onset_of_direct_absorption_at_10_per_μm_eV": 1.32, "direct_absorption_at_589_nm_per_μm": 17, "efficiency_of_an_ideal_solar_cell_0.5_μm_thick_by_direct_absorption_percent": 30.6}, "structure": {"cell": {"a": 4.031, "c": 29.988}, "sites": [["La", "6c", 0, 0, 0.382], ["C", "3a", 0, 0, 0], ["Br", "6c", 0, 0, 0.2184]], "relaxed_in": "r²SCAN+rVV10", "starting_structure": "a guess, made by putting other elements into a structure that a learned potential had relaxed, and scaling its cell"}, "ground_state": {"method": "r²SCAN+rVV10", "program": "dft", "energy_above_hull_meV_per_atom": 155, "magnetic_order": "none"}, "notes_on_the_results": {"notes": ["Every transition is moved up by 0.47 eV, which makes the least direct gap 1.09 eV, as in HSE06. That is also its band gap, to within 0.02 eV.", "The transition across r²SCAN+rVV10's least direct gap, at the zone-boundary point k = (0, 0.5, 1), is weak: its Kane energy 2|p|²/m is 0.03 eV, as a mean over polarisations (0.04 across c and 0.01 along c). No transition at that point up to 3.0 eV higher has a mean Kane energy of 1 eV.", "Some polarisation reaches 1 per μm at 1.10 eV, and at 1.82 eV all of them do, a spread of 0.72 eV. By axis, it is first reached at 1.10 eV across c and 1.82 eV along c. In between, the strongest absorption falls back to 1.3 per μm, at 1.24 eV.", "Up to 8 eV, the mean ε₂, smoothed by 0.1 eV, has peaks of 5.0 at 1.4 eV, 3.9 at 2.0 eV, 3.3 at 4.3 eV and 7.9 at 6.9 eV.", "Light of 589 nm lies above the direct gap, so the index there is the real part of a complex one, which we haven't tested and which can change fast with the wavelength. The mean index doesn't rise from 656 nm to 486, where it is 2.72 and 2.30, so it has no Abbe number.", "Sunlight (AM1.5G) offers 44.5 mA/cm² above the band gap of 1.08 eV, of which a film 500 nm thick on a mirror, with no reflection at its front, absorbs 42.1. With only the radiative loss of a perfect absorber with that gap, a film's efficiency would be 30.6%.", "The remaining notes are on the crystal's structure and ground state.", "At its size, the gap in r²SCAN+rVV10 is typically 20 to 40% too narrow, by our tests, and can be under half the real one."]}, "run_times": {"this_property": ["HSE06 single point with band energies (5 atoms, 121 k-points, bands at 2 k-points): 10 s on 16 vCPUs (AMD EPYC).", "r²SCAN+rVV10 single point with independent-particle optics (5 atoms, 338 k-points, 169-point k-mesh for the optics, 70 bands, k·p interpolation between the k-points): 41 s on 4 vCPUs (Intel Xeon).", "r²SCAN+rVV10 single point with independent-particle optics (5 atoms, 338 k-points, 1 k-point for the optics, 33 empty bands): 21 s on 4 vCPUs (Intel Xeon).", "Together these used 6.8 vCPU-minutes."]}}